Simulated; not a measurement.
{"series": "A molecule breaks one of its bonds on a bare surface (the etchant: CHF₃)", "what_changes": "the surface and its site", "about": "These values are gathered from the members' own records, and the series may have further members that aren't given here. A pair of members is compared in the methods that have both. The methods disagree on it if two put it in opposite orders, each by more than any stated margin, and it's otherwise too close to tell if one is within that margin. Signs are counted likewise. A percentage is null where the mean size is within the margin. Agreement between methods doesn't show that they're right.", "quantities": [{"quantity": "the barrier from the lowest earlier minimum on the surface to the saddle, in eV", "methods_and_checks": ["Plane-wave PAW DFT on slabs in VASP 6.6.1, with no zero-point terms. A learned potential proposed the structures, r²SCAN+rVV10 converged them, and any other method is a single point on those. This sort of step hasn't been checked against measurements. Where 17 saddles from the same search were set against experiments, mostly for small molecules on silicon and metals, r²SCAN+rVV10's energy from the gas was off by 0.38 eV on average (70% of their mean size), and too low in 16. These checks, and any counts of repeated searches, are from calculations in our DFT code, another code. The quickest 26 of 28 steps that were searched afresh in both codes had the same sort of outcome, though in one a search found only a part of the path. Their r²SCAN+rVV10 barriers and other energies differed by a mean 0.018 eV (under 2%), and by at most 0.05 eV but for two reaction energies (0.13 and 0.28 eV), whose searches probably found different products. The other 2 weren't compared. RPBE has no dispersion term, so can put a state that dispersion binds, as it does a large adsorbed molecule, far too high. The methods' agreement is therefore also counted without it."], "members": [{"member": "bare AlN(10-10)", "note": "Its own record lists a doubt. At its highest saddle the molecule is also losing an H, so that isn't the saddle of the named bond's plain splitting. Its path leads to CF₂ (near the surface, with no covalent bond to it) + F (on 1 Al) + H (on 1 N), in a form 2.01 eV above the lowest product found in r²SCAN+rVV10. The barrier to that one wasn't calculated.", "r²SCAN+rVV10": 0.4, "HSE06-D3(BJ)": 0.48, "rev-vdW-DF2": 0.32, "RPBE": 0.18}, {"member": "bare GaAs(110)", "r²SCAN+rVV10": 1.2, "HSE06-D3(BJ)": 1.49, "rev-vdW-DF2": 1.23, "RPBE": 1.61}, {"member": "bare GaN(10-10)", "note": "Its own record lists a doubt. At its highest saddle the molecule is also losing an H, so that isn't the saddle of the named bond's plain splitting. Its path leads to CF₂ (near the surface, with no covalent bond to it) + F (on 1 Ga) + H (on 1 N), in a form 2.87 eV above the lowest product found in r²SCAN+rVV10. The barrier to that one wasn't calculated.", "r²SCAN+rVV10": 0.69, "HSE06-D3(BJ)": 0.75, "rev-vdW-DF2": 0.62, "RPBE": 0.57}, {"member": "bare InAs(110)", "r²SCAN+rVV10": 1.26, "HSE06-D3(BJ)": 1.53, "rev-vdW-DF2": 1.24, "RPBE": 1.51}, {"member": "bare In₀.₅Ga₀.₅As(110)", "note": "Its own record lists a doubt.", "r²SCAN+rVV10": 1.13, "HSE06-D3(BJ)": 1.42, "rev-vdW-DF2": 1.15, "RPBE": 1.48}, {"member": "bare MgO(100)", "note": "Its path leads to CHF₂ (on 1 Mg and 1 O) + F (on 1 Mg), in a form 0.71 eV above the lowest product found in r²SCAN+rVV10. The barrier to that one wasn't calculated.", "r²SCAN+rVV10": 2.49, "HSE06-D3(BJ)": 2.78, "rev-vdW-DF2": 2.32, "RPBE": 2.54}, {"member": "bare Si₀.₅Ge₀.₅(100), with buckled dimers (p(2×2))", "note": "Its own record lists a doubt.", "r²SCAN+rVV10": 0.53, "HSE06-D3(BJ)": 0.8, "rev-vdW-DF2": 0.63, "RPBE": 0.87}, {"member": "bare amorphous Al₂O₃", "note": "Its own record lists a doubt. At its highest saddle the molecule is also losing an H, so that isn't the saddle of the named bond's plain splitting. Its path leads to CF₂ (near the surface, with no covalent bond to it) + F (on 1 Al) + H (on 1 O), in a form 2.44 eV above the lowest product found in r²SCAN+rVV10. The barrier to that one wasn't calculated.", "r²SCAN+rVV10": 0.57, "HSE06-D3(BJ)": 0.69, "rev-vdW-DF2": 0.51, "RPBE": 0.46}, {"member": "bare bixbyite In₂O₃(111)", "r²SCAN+rVV10": 1.83, "HSE06-D3(BJ)": 2.1, "rev-vdW-DF2": 1.7, "RPBE": 1.72}, {"member": "bare diamond(100), with symmetric dimers (2×1)", "note": "Its own record lists a doubt. At its highest saddle the molecule is also losing an H, so that isn't the saddle of the named bond's plain splitting. Its path leads to CF₂ (near the surface, with no covalent bond to it) + F (on 1 C) + H (on 1 C), in a form 2.47 eV above the lowest product found in r²SCAN+rVV10. The barrier to that one wasn't calculated.", "r²SCAN+rVV10": 1.71, "HSE06-D3(BJ)": 1.85, "rev-vdW-DF2": 1.66, "RPBE": 1.85}, {"member": "bare hexagonal La₂O₃(0001)", "note": "Its own record lists a doubt.", "r²SCAN+rVV10": 2.12, "HSE06-D3(BJ)": 2.47, "rev-vdW-DF2": 2.0, "RPBE": 2.34}, {"member": "bare rutile GeO₂(110)", "note": "Its own record lists a doubt. ", "r²SCAN+rVV10": 1.14, "HSE06-D3(BJ)": 1.32, "rev-vdW-DF2": 1.15, "RPBE": 1.36}, {"member": "bare rutile SnO₂(110)", "note": "Its own record lists a doubt. At its highest saddle the molecule is also losing an H, so that isn't the saddle of the named bond's plain splitting. Its path leads to CF₂ (near the surface, with no covalent bond to it) + F (on 1 Sn) + H (on 1 O), in a form 2.13 eV above the lowest product found in r²SCAN+rVV10. The barrier to that one wasn't calculated.", "r²SCAN+rVV10": 0.72, "HSE06-D3(BJ)": 0.76, "rev-vdW-DF2": 0.71, "RPBE": 0.67}, {"member": "bare wurtzite ZnO(10-10)", "note": "Its own record lists a doubt. At the saddle O124–C129 is 2.21 Å and the angle O124–C129–F131 is 137°, so O124 attacks from behind the bond. ", "r²SCAN+rVV10": 1.59, "HSE06-D3(BJ)": 1.85, "rev-vdW-DF2": 1.49, "RPBE": 1.63}, {"member": "bare α-Al₂O₃(1-102)", "r²SCAN+rVV10": 1.42, "HSE06-D3(BJ)": 1.6, "rev-vdW-DF2": 1.3, "RPBE": 1.35}, {"member": "bare β-Ga₂O₃(010)", "note": "Its own record lists a doubt. At its highest saddle the molecule is also losing an H, so that isn't the saddle of the named bond's plain splitting. Its path leads to CF₂ (near the surface, with no covalent bond to it) + F (on 2 Ga) + H (on 1 O), in a form 2.47 eV above the lowest product found in r²SCAN+rVV10. The barrier to that one wasn't calculated.", "r²SCAN+rVV10": 0.76, "HSE06-D3(BJ)": 0.91, "rev-vdW-DF2": 0.74, "RPBE": 0.83}, {"member": "bare β-Si₃N₄(0001)", "note": "Its own record lists a doubt.", "r²SCAN+rVV10": 0.17, "HSE06-D3(BJ)": 0.25, "rev-vdW-DF2": 0.14, "RPBE": 0.2}, {"member": "bare β-Si₃N₄(10-10)", "note": "A path with no barrier was found."}], "agreement": {"margin": 0.03, "all methods but RPBE": {"on_each_member's_sign": {"agree": 17, "disagree": 0}, "on_each_pair's_order": {"agree": 128, "disagree": 3, "too_close_to_tell": 5}}, "all methods": {"on_each_member's_sign": {"agree": 17, "disagree": 0}, "on_each_pair's_order": {"agree": 119, "disagree": 9, "too_close_to_tell": 8}}, "HSE06-D3(BJ) against r²SCAN+rVV10": {"on_each_member's_sign": {"agree": 17, "disagree": 0}, "on_each_pair's_order": {"agree": 130, "disagree": 3, "too_close_to_tell": 3}, "mean_difference": 0.195, "mean_absolute_difference_as_percent_of_the_mean_size": 16.8, "mean_absolute_difference_in_changes_between_members_as_percent_of_their_mean_size": 15.2}, "rev-vdW-DF2 against r²SCAN+rVV10": {"on_each_member's_sign": {"agree": 17, "disagree": 0}, "on_each_pair's_order": {"agree": 130, "disagree": 1, "too_close_to_tell": 5}, "mean_difference": -0.0482, "mean_absolute_difference_as_percent_of_the_mean_size": 5.8, "mean_absolute_difference_in_changes_between_members_as_percent_of_their_mean_size": 10.7}, "RPBE against r²SCAN+rVV10": {"on_each_member's_sign": {"agree": 17, "disagree": 0}, "on_each_pair's_order": {"agree": 121, "disagree": 9, "too_close_to_tell": 6}, "mean_difference": 0.0847, "mean_absolute_difference_as_percent_of_the_mean_size": 14.2, "mean_absolute_difference_in_changes_between_members_as_percent_of_their_mean_size": 29.6}}}, {"quantity": "the largest rise on the whole way from the reactants to the products, any desorption included, in eV", "methods_and_checks": ["Plane-wave PAW DFT on slabs in VASP 6.6.1, with no zero-point terms. A learned potential proposed the structures, r²SCAN+rVV10 converged them, and any other method is a single point on those. This sort of step hasn't been checked against measurements. Where 17 saddles from the same search were set against experiments, mostly for small molecules on silicon and metals, r²SCAN+rVV10's energy from the gas was off by 0.38 eV on average (70% of their mean size), and too low in 16. These checks, and any counts of repeated searches, are from calculations in our DFT code, another code. The quickest 26 of 28 steps that were searched afresh in both codes had the same sort of outcome, though in one a search found only a part of the path. Their r²SCAN+rVV10 barriers and other energies differed by a mean 0.018 eV (under 2%), and by at most 0.05 eV but for two reaction energies (0.13 and 0.28 eV), whose searches probably found different products. The other 2 weren't compared. RPBE has no dispersion term, so can put a state that dispersion binds, as it does a large adsorbed molecule, far too high. The methods' agreement is therefore also counted without it."], "members": [{"member": "bare AlN(10-10)", "note": "Its own record lists a doubt. At its highest saddle the molecule is also losing an H, so that isn't the saddle of the named bond's plain splitting. Its path leads to CF₂ (near the surface, with no covalent bond to it) + F (on 1 Al) + H (on 1 N), in a form 2.01 eV above the lowest product found in r²SCAN+rVV10. The barrier to that one wasn't calculated.", "r²SCAN+rVV10": 0.4, "HSE06-D3(BJ)": 0.48, "rev-vdW-DF2": 0.32, "RPBE": 0.18}, {"member": "bare GaAs(110)", "r²SCAN+rVV10": 1.2, "HSE06-D3(BJ)": 1.49, "rev-vdW-DF2": 1.23, "RPBE": 1.71}, {"member": "bare GaN(10-10)", "note": "Its own record lists a doubt. At its highest saddle the molecule is also losing an H, so that isn't the saddle of the named bond's plain splitting. Its path leads to CF₂ (near the surface, with no covalent bond to it) + F (on 1 Ga) + H (on 1 N), in a form 2.87 eV above the lowest product found in r²SCAN+rVV10. The barrier to that one wasn't calculated.", "r²SCAN+rVV10": 0.69, "HSE06-D3(BJ)": 0.75, "rev-vdW-DF2": 0.62, "RPBE": 0.67}, {"member": "bare InAs(110)", "r²SCAN+rVV10": 1.26, "HSE06-D3(BJ)": 1.53, "rev-vdW-DF2": 1.24, "RPBE": 1.62}, {"member": "bare In₀.₅Ga₀.₅As(110)", "note": "Its own record lists a doubt.", "r²SCAN+rVV10": 1.13, "HSE06-D3(BJ)": 1.42, "rev-vdW-DF2": 1.15, "RPBE": 1.59}, {"member": "bare MgO(100)", "note": "Its path leads to CHF₂ (on 1 Mg and 1 O) + F (on 1 Mg), in a form 0.71 eV above the lowest product found in r²SCAN+rVV10. The barrier to that one wasn't calculated.", "r²SCAN+rVV10": 2.49, "HSE06-D3(BJ)": 2.78, "rev-vdW-DF2": 2.32, "RPBE": 2.71}, {"member": "bare Si₀.₅Ge₀.₅(100), with buckled dimers (p(2×2))", "note": "Its own record lists a doubt.", "r²SCAN+rVV10": 0.53, "HSE06-D3(BJ)": 0.8, "rev-vdW-DF2": 0.63, "RPBE": 1.02}, {"member": "bare amorphous Al₂O₃", "note": "Its own record lists a doubt. At its highest saddle the molecule is also losing an H, so that isn't the saddle of the named bond's plain splitting. Its path leads to CF₂ (near the surface, with no covalent bond to it) + F (on 1 Al) + H (on 1 O), in a form 2.44 eV above the lowest product found in r²SCAN+rVV10. The barrier to that one wasn't calculated.", "r²SCAN+rVV10": 0.57, "HSE06-D3(BJ)": 0.69, "rev-vdW-DF2": 0.51, "RPBE": 0.46}, {"member": "bare bixbyite In₂O₃(111)", "r²SCAN+rVV10": 1.83, "HSE06-D3(BJ)": 2.1, "rev-vdW-DF2": 1.7, "RPBE": 1.76}, {"member": "bare diamond(100), with symmetric dimers (2×1)", "note": "Its own record lists a doubt. At its highest saddle the molecule is also losing an H, so that isn't the saddle of the named bond's plain splitting. Its path leads to CF₂ (near the surface, with no covalent bond to it) + F (on 1 C) + H (on 1 C), in a form 2.47 eV above the lowest product found in r²SCAN+rVV10. The barrier to that one wasn't calculated.", "r²SCAN+rVV10": 1.71, "HSE06-D3(BJ)": 1.85, "rev-vdW-DF2": 1.66, "RPBE": 1.99}, {"member": "bare hexagonal La₂O₃(0001)", "note": "Its own record lists a doubt.", "r²SCAN+rVV10": 2.12, "HSE06-D3(BJ)": 2.47, "rev-vdW-DF2": 2.0, "RPBE": 2.44}, {"member": "bare rutile GeO₂(110)", "note": "Its own record lists a doubt. ", "r²SCAN+rVV10": 1.14, "HSE06-D3(BJ)": 1.32, "rev-vdW-DF2": 1.15, "RPBE": 1.54}, {"member": "bare rutile SnO₂(110)", "note": "Its own record lists a doubt. At its highest saddle the molecule is also losing an H, so that isn't the saddle of the named bond's plain splitting. Its path leads to CF₂ (near the surface, with no covalent bond to it) + F (on 1 Sn) + H (on 1 O), in a form 2.13 eV above the lowest product found in r²SCAN+rVV10. The barrier to that one wasn't calculated.", "r²SCAN+rVV10": 0.72, "HSE06-D3(BJ)": 0.76, "rev-vdW-DF2": 0.71, "RPBE": 0.75}, {"member": "bare wurtzite ZnO(10-10)", "note": "Its own record lists a doubt. At the saddle O124–C129 is 2.21 Å and the angle O124–C129–F131 is 137°, so O124 attacks from behind the bond. ", "r²SCAN+rVV10": 1.59, "HSE06-D3(BJ)": 1.85, "rev-vdW-DF2": 1.49, "RPBE": 1.71}, {"member": "bare α-Al₂O₃(1-102)", "r²SCAN+rVV10": 1.42, "HSE06-D3(BJ)": 1.6, "rev-vdW-DF2": 1.3, "RPBE": 1.47}, {"member": "bare β-Ga₂O₃(010)", "note": "Its own record lists a doubt. At its highest saddle the molecule is also losing an H, so that isn't the saddle of the named bond's plain splitting. Its path leads to CF₂ (near the surface, with no covalent bond to it) + F (on 2 Ga) + H (on 1 O), in a form 2.47 eV above the lowest product found in r²SCAN+rVV10. The barrier to that one wasn't calculated.", "r²SCAN+rVV10": 0.76, "HSE06-D3(BJ)": 0.91, "rev-vdW-DF2": 0.74, "RPBE": 0.83}, {"member": "bare β-Si₃N₄(0001)", "note": "Its own record lists a doubt.", "r²SCAN+rVV10": 0.17, "HSE06-D3(BJ)": 0.25, "rev-vdW-DF2": 0.14, "RPBE": 0.2}, {"member": "bare β-Si₃N₄(10-10)", "note": "A path with no barrier was found. The rise from the adsorbed complex is unknown."}], "agreement": {"margin": 0.03, "all methods but RPBE": {"on_each_member's_sign": {"agree": 17, "disagree": 0}, "on_each_pair's_order": {"agree": 128, "disagree": 3, "too_close_to_tell": 5}}, "all methods": {"on_each_member's_sign": {"agree": 17, "disagree": 0}, "on_each_pair's_order": {"agree": 119, "disagree": 10, "too_close_to_tell": 7}}, "HSE06-D3(BJ) against r²SCAN+rVV10": {"on_each_member's_sign": {"agree": 17, "disagree": 0}, "on_each_pair's_order": {"agree": 130, "disagree": 3, "too_close_to_tell": 3}, "mean_difference": 0.195, "mean_absolute_difference_as_percent_of_the_mean_size": 16.8, "mean_absolute_difference_in_changes_between_members_as_percent_of_their_mean_size": 15.2}, "rev-vdW-DF2 against r²SCAN+rVV10": {"on_each_member's_sign": {"agree": 17, "disagree": 0}, "on_each_pair's_order": {"agree": 130, "disagree": 1, "too_close_to_tell": 5}, "mean_difference": -0.0482, "mean_absolute_difference_as_percent_of_the_mean_size": 5.8, "mean_absolute_difference_in_changes_between_members_as_percent_of_their_mean_size": 10.7}, "RPBE against r²SCAN+rVV10": {"on_each_member's_sign": {"agree": 17, "disagree": 0}, "on_each_pair's_order": {"agree": 121, "disagree": 10, "too_close_to_tell": 5}, "mean_difference": 0.172, "mean_absolute_difference_as_percent_of_the_mean_size": 19.1, "mean_absolute_difference_in_changes_between_members_as_percent_of_their_mean_size": 35.6}}}, {"quantity": "the saddle's energy from the gas, in eV", "methods_and_checks": ["Plane-wave PAW DFT on slabs in VASP 6.6.1, with no zero-point terms. A learned potential proposed the structures, r²SCAN+rVV10 converged them, and any other method is a single point on those. This sort of step hasn't been checked against measurements. Where 17 saddles from the same search were set against experiments, mostly for small molecules on silicon and metals, r²SCAN+rVV10's energy from the gas was off by 0.38 eV on average (70% of their mean size), and too low in 16. These checks, and any counts of repeated searches, are from calculations in our DFT code, another code. The quickest 26 of 28 steps that were searched afresh in both codes had the same sort of outcome, though in one a search found only a part of the path. Their r²SCAN+rVV10 barriers and other energies differed by a mean 0.018 eV (under 2%), and by at most 0.05 eV but for two reaction energies (0.13 and 0.28 eV), whose searches probably found different products. The other 2 weren't compared. RPBE has no dispersion term, so can put a state that dispersion binds, as it does a large adsorbed molecule, far too high. The methods' agreement is therefore also counted without it."], "members": [{"member": "bare AlN(10-10)", "note": "Its own record lists a doubt. At its highest saddle the molecule is also losing an H, so that isn't the saddle of the named bond's plain splitting. Its path leads to CF₂ (near the surface, with no covalent bond to it) + F (on 1 Al) + H (on 1 N), in a form 2.01 eV above the lowest product found in r²SCAN+rVV10. The barrier to that one wasn't calculated.", "r²SCAN+rVV10": -0.42, "HSE06-D3(BJ)": -0.21, "rev-vdW-DF2": -0.32, "RPBE": 0.16}, {"member": "bare GaAs(110)", "r²SCAN+rVV10": 0.91, "HSE06-D3(BJ)": 1.22, "rev-vdW-DF2": 1.01, "RPBE": 1.71}, {"member": "bare GaN(10-10)", "note": "Its own record lists a doubt. At its highest saddle the molecule is also losing an H, so that isn't the saddle of the named bond's plain splitting. Its path leads to CF₂ (near the surface, with no covalent bond to it) + F (on 1 Ga) + H (on 1 N), in a form 2.87 eV above the lowest product found in r²SCAN+rVV10. The barrier to that one wasn't calculated.", "r²SCAN+rVV10": 0.09, "HSE06-D3(BJ)": 0.26, "rev-vdW-DF2": 0.19, "RPBE": 0.67}, {"member": "bare InAs(110)", "r²SCAN+rVV10": 0.94, "HSE06-D3(BJ)": 1.24, "rev-vdW-DF2": 1.0, "RPBE": 1.62}, {"member": "bare In₀.₅Ga₀.₅As(110)", "note": "Its own record lists a doubt.", "r²SCAN+rVV10": 0.82, "HSE06-D3(BJ)": 1.14, "rev-vdW-DF2": 0.92, "RPBE": 1.59}, {"member": "bare MgO(100)", "note": "Its path leads to CHF₂ (on 1 Mg and 1 O) + F (on 1 Mg), in a form 0.71 eV above the lowest product found in r²SCAN+rVV10. The barrier to that one wasn't calculated.", "r²SCAN+rVV10": 2.1, "HSE06-D3(BJ)": 2.46, "rev-vdW-DF2": 2.07, "RPBE": 2.71}, {"member": "bare Si₀.₅Ge₀.₅(100), with buckled dimers (p(2×2))", "note": "Its own record lists a doubt.", "r²SCAN+rVV10": 0.27, "HSE06-D3(BJ)": 0.58, "rev-vdW-DF2": 0.41, "RPBE": 1.02}, {"member": "bare amorphous Al₂O₃", "note": "Its own record lists a doubt. At its highest saddle the molecule is also losing an H, so that isn't the saddle of the named bond's plain splitting. Its path leads to CF₂ (near the surface, with no covalent bond to it) + F (on 1 Al) + H (on 1 O), in a form 2.44 eV above the lowest product found in r²SCAN+rVV10. The barrier to that one wasn't calculated.", "r²SCAN+rVV10": -0.08, "HSE06-D3(BJ)": 0.17, "rev-vdW-DF2": -0.01, "RPBE": 0.36}, {"member": "bare bixbyite In₂O₃(111)", "r²SCAN+rVV10": 1.21, "HSE06-D3(BJ)": 1.6, "rev-vdW-DF2": 1.24, "RPBE": 1.76}, {"member": "bare diamond(100), with symmetric dimers (2×1)", "note": "Its own record lists a doubt. At its highest saddle the molecule is also losing an H, so that isn't the saddle of the named bond's plain splitting. Its path leads to CF₂ (near the surface, with no covalent bond to it) + F (on 1 C) + H (on 1 C), in a form 2.47 eV above the lowest product found in r²SCAN+rVV10. The barrier to that one wasn't calculated.", "r²SCAN+rVV10": 1.43, "HSE06-D3(BJ)": 1.67, "rev-vdW-DF2": 1.44, "RPBE": 1.99}, {"member": "bare hexagonal La₂O₃(0001)", "note": "Its own record lists a doubt.", "r²SCAN+rVV10": 1.73, "HSE06-D3(BJ)": 2.12, "rev-vdW-DF2": 1.71, "RPBE": 2.44}, {"member": "bare rutile GeO₂(110)", "note": "Its own record lists a doubt. ", "r²SCAN+rVV10": 0.45, "HSE06-D3(BJ)": 0.82, "rev-vdW-DF2": 0.66, "RPBE": 1.54}, {"member": "bare rutile SnO₂(110)", "note": "Its own record lists a doubt. At its highest saddle the molecule is also losing an H, so that isn't the saddle of the named bond's plain splitting. Its path leads to CF₂ (near the surface, with no covalent bond to it) + F (on 1 Sn) + H (on 1 O), in a form 2.13 eV above the lowest product found in r²SCAN+rVV10. The barrier to that one wasn't calculated.", "r²SCAN+rVV10": -0.07, "HSE06-D3(BJ)": 0.15, "rev-vdW-DF2": 0.15, "RPBE": 0.75}, {"member": "bare wurtzite ZnO(10-10)", "note": "Its own record lists a doubt. At the saddle O124–C129 is 2.21 Å and the angle O124–C129–F131 is 137°, so O124 attacks from behind the bond. ", "r²SCAN+rVV10": 0.97, "HSE06-D3(BJ)": 1.38, "rev-vdW-DF2": 1.06, "RPBE": 1.71}, {"member": "bare α-Al₂O₃(1-102)", "r²SCAN+rVV10": 0.59, "HSE06-D3(BJ)": 0.96, "rev-vdW-DF2": 0.68, "RPBE": 1.47}, {"member": "bare β-Ga₂O₃(010)", "note": "Its own record lists a doubt. At its highest saddle the molecule is also losing an H, so that isn't the saddle of the named bond's plain splitting. Its path leads to CF₂ (near the surface, with no covalent bond to it) + F (on 2 Ga) + H (on 1 O), in a form 2.47 eV above the lowest product found in r²SCAN+rVV10. The barrier to that one wasn't calculated.", "r²SCAN+rVV10": 0.06, "HSE06-D3(BJ)": 0.36, "rev-vdW-DF2": 0.23, "RPBE": 0.84}, {"member": "bare β-Si₃N₄(0001)", "note": "Its own record lists a doubt.", "r²SCAN+rVV10": -0.78, "HSE06-D3(BJ)": -0.52, "rev-vdW-DF2": -0.61, "RPBE": 0.14}, {"member": "bare β-Si₃N₄(10-10)", "note": "A path with no barrier was found."}], "agreement": {"margin": 0.03, "all methods but RPBE": {"on_each_member's_sign": {"agree": 15, "disagree": 2}, "on_each_pair's_order": {"agree": 131, "disagree": 0, "too_close_to_tell": 5}}, "all methods": {"on_each_member's_sign": {"agree": 13, "disagree": 4}, "on_each_pair's_order": {"agree": 127, "disagree": 2, "too_close_to_tell": 7}}, "HSE06-D3(BJ) against r²SCAN+rVV10": {"on_each_member's_sign": {"agree": 15, "disagree": 2}, "on_each_pair's_order": {"agree": 132, "disagree": 0, "too_close_to_tell": 4}, "mean_difference": 0.305, "mean_absolute_difference_as_percent_of_the_mean_size": 40.1, "mean_absolute_difference_in_changes_between_members_as_percent_of_their_mean_size": 9.3}, "rev-vdW-DF2 against r²SCAN+rVV10": {"on_each_member's_sign": {"agree": 15, "disagree": 1, "too_close_to_tell": 1}, "on_each_pair's_order": {"agree": 131, "disagree": 0, "too_close_to_tell": 5}, "mean_difference": 0.0947, "mean_absolute_difference_as_percent_of_the_mean_size": 13.2, "mean_absolute_difference_in_changes_between_members_as_percent_of_their_mean_size": 9.3}, "RPBE against r²SCAN+rVV10": {"on_each_member's_sign": {"agree": 13, "disagree": 4}, "on_each_pair's_order": {"agree": 127, "disagree": 2, "too_close_to_tell": 7}, "mean_difference": 0.721, "mean_absolute_difference_as_percent_of_the_mean_size": 94.9, "mean_absolute_difference_in_changes_between_members_as_percent_of_their_mean_size": 20.4}}}, {"quantity": "the adsorption energy, in eV", "methods_and_checks": ["Plane-wave PAW DFT on slabs in VASP 6.6.1, with no zero-point terms. A learned potential proposed the structures, r²SCAN+rVV10 converged them, and any other method is a single point on those. This sort of step hasn't been checked against measurements. Where 17 saddles from the same search were set against experiments, mostly for small molecules on silicon and metals, r²SCAN+rVV10's energy from the gas was off by 0.38 eV on average (70% of their mean size), and too low in 16. These checks, and any counts of repeated searches, are from calculations in our DFT code, another code. The quickest 26 of 28 steps that were searched afresh in both codes had the same sort of outcome, though in one a search found only a part of the path. Their r²SCAN+rVV10 barriers and other energies differed by a mean 0.018 eV (under 2%), and by at most 0.05 eV but for two reaction energies (0.13 and 0.28 eV), whose searches probably found different products. The other 2 weren't compared. RPBE has no dispersion term, so can put a state that dispersion binds, as it does a large adsorbed molecule, far too high. The methods' agreement is therefore also counted without it."], "members": [{"member": "bare AlN(10-10)", "note": "Its own record lists a doubt. At its highest saddle the molecule is also losing an H, so that isn't the saddle of the named bond's plain splitting.", "r²SCAN+rVV10": -0.82, "HSE06-D3(BJ)": -0.68, "rev-vdW-DF2": -0.65, "RPBE": -0.02}, {"member": "bare GaAs(110)", "r²SCAN+rVV10": -0.29, "HSE06-D3(BJ)": -0.27, "rev-vdW-DF2": -0.22, "RPBE": 0.1}, {"member": "bare GaN(10-10)", "note": "Its own record lists a doubt. At its highest saddle the molecule is also losing an H, so that isn't the saddle of the named bond's plain splitting.", "r²SCAN+rVV10": -0.6, "HSE06-D3(BJ)": -0.48, "rev-vdW-DF2": -0.43, "RPBE": 0.09}, {"member": "bare InAs(110)", "r²SCAN+rVV10": -0.32, "HSE06-D3(BJ)": -0.28, "rev-vdW-DF2": -0.23, "RPBE": 0.11}, {"member": "bare In₀.₅Ga₀.₅As(110)", "note": "Its own record lists a doubt.", "r²SCAN+rVV10": -0.31, "HSE06-D3(BJ)": -0.28, "rev-vdW-DF2": -0.23, "RPBE": 0.11}, {"member": "bare MgO(100)", "r²SCAN+rVV10": -0.39, "HSE06-D3(BJ)": -0.33, "rev-vdW-DF2": -0.26, "RPBE": 0.17}, {"member": "bare Si₀.₅Ge₀.₅(100), with buckled dimers (p(2×2))", "note": "Its own record lists a doubt.", "r²SCAN+rVV10": -0.26, "HSE06-D3(BJ)": -0.22, "rev-vdW-DF2": -0.21, "RPBE": 0.15}, {"member": "bare amorphous Al₂O₃", "note": "Its own record lists a doubt. At its highest saddle the molecule is also losing an H, so that isn't the saddle of the named bond's plain splitting.", "r²SCAN+rVV10": -0.65, "HSE06-D3(BJ)": -0.52, "rev-vdW-DF2": -0.53, "RPBE": -0.11}, {"member": "bare bixbyite In₂O₃(111)", "r²SCAN+rVV10": -0.63, "HSE06-D3(BJ)": -0.5, "rev-vdW-DF2": -0.46, "RPBE": 0.05}, {"member": "bare diamond(100), with symmetric dimers (2×1)", "note": "Its own record lists a doubt. At its highest saddle the molecule is also losing an H, so that isn't the saddle of the named bond's plain splitting.", "r²SCAN+rVV10": -0.28, "HSE06-D3(BJ)": -0.18, "rev-vdW-DF2": -0.22, "RPBE": 0.14}, {"member": "bare hexagonal La₂O₃(0001)", "note": "Its own record lists a doubt.", "r²SCAN+rVV10": -0.39, "HSE06-D3(BJ)": -0.35, "rev-vdW-DF2": -0.3, "RPBE": 0.1}, {"member": "bare rutile GeO₂(110)", "note": "Its own record lists a doubt. ", "r²SCAN+rVV10": -0.69, "HSE06-D3(BJ)": -0.49, "rev-vdW-DF2": -0.49, "RPBE": 0.18}, {"member": "bare rutile SnO₂(110)", "note": "Its own record lists a doubt. At its highest saddle the molecule is also losing an H, so that isn't the saddle of the named bond's plain splitting.", "r²SCAN+rVV10": -0.79, "HSE06-D3(BJ)": -0.61, "rev-vdW-DF2": -0.56, "RPBE": 0.08}, {"member": "bare wurtzite ZnO(10-10)", "note": "Its own record lists a doubt. ", "r²SCAN+rVV10": -0.62, "HSE06-D3(BJ)": -0.47, "rev-vdW-DF2": -0.43, "RPBE": 0.08}, {"member": "bare α-Al₂O₃(1-102)", "r²SCAN+rVV10": -0.83, "HSE06-D3(BJ)": -0.65, "rev-vdW-DF2": -0.62, "RPBE": 0.12}, {"member": "bare β-Ga₂O₃(010)", "note": "Its own record lists a doubt. At its highest saddle the molecule is also losing an H, so that isn't the saddle of the named bond's plain splitting.", "r²SCAN+rVV10": -0.69, "HSE06-D3(BJ)": -0.55, "rev-vdW-DF2": -0.51, "RPBE": 0.0}, {"member": "bare β-Si₃N₄(10-10)", "note": "Its own record lists a doubt.", "r²SCAN+rVV10": -0.54, "HSE06-D3(BJ)": -0.49, "rev-vdW-DF2": -0.48, "RPBE": -0.03}], "agreement": {"margin": 0.03, "all methods but RPBE": {"on_each_member's_sign": {"agree": 17, "disagree": 0}, "on_each_pair's_order": {"agree": 103, "disagree": 3, "too_close_to_tell": 30}}, "all methods": {"on_each_member's_sign": {"agree": 1, "disagree": 13, "too_close_to_tell": 3}, "on_each_pair's_order": {"agree": 57, "disagree": 27, "too_close_to_tell": 52}}, "HSE06-D3(BJ) against r²SCAN+rVV10": {"on_each_member's_sign": {"agree": 17, "disagree": 0}, "on_each_pair's_order": {"agree": 110, "disagree": 0, "too_close_to_tell": 26}, "mean_difference": 0.103, "mean_absolute_difference_as_percent_of_the_mean_size": 19.2, "mean_absolute_difference_in_changes_between_members_as_percent_of_their_mean_size": 29.4}, "rev-vdW-DF2 against r²SCAN+rVV10": {"on_each_member's_sign": {"agree": 17, "disagree": 0}, "on_each_pair's_order": {"agree": 106, "disagree": 3, "too_close_to_tell": 27}, "mean_difference": 0.134, "mean_absolute_difference_as_percent_of_the_mean_size": 24.9, "mean_absolute_difference_in_changes_between_members_as_percent_of_their_mean_size": 29.8}, "RPBE against r²SCAN+rVV10": {"on_each_member's_sign": {"agree": 1, "disagree": 13, "too_close_to_tell": 3}, "on_each_pair's_order": {"agree": 60, "disagree": 27, "too_close_to_tell": 49}, "mean_difference": 0.613, "mean_absolute_difference_as_percent_of_the_mean_size": 114.5, "mean_absolute_difference_in_changes_between_members_as_percent_of_their_mean_size": 90.2}}}, {"quantity": "the reaction energy, in eV", "methods_and_checks": ["Plane-wave PAW DFT on slabs in VASP 6.6.1, with no zero-point terms. A learned potential proposed the structures, r²SCAN+rVV10 converged them, and any other method is a single point on those. This sort of step hasn't been checked against measurements. Where 17 saddles from the same search were set against experiments, mostly for small molecules on silicon and metals, r²SCAN+rVV10's energy from the gas was off by 0.38 eV on average (70% of their mean size), and too low in 16. These checks, and any counts of repeated searches, are from calculations in our DFT code, another code. The quickest 26 of 28 steps that were searched afresh in both codes had the same sort of outcome, though in one a search found only a part of the path. Their r²SCAN+rVV10 barriers and other energies differed by a mean 0.018 eV (under 2%), and by at most 0.05 eV but for two reaction energies (0.13 and 0.28 eV), whose searches probably found different products. The other 2 weren't compared. RPBE has no dispersion term, so can put a state that dispersion binds, as it does a large adsorbed molecule, far too high. The methods' agreement is therefore also counted without it. A member's note names its product. In a plain one just one of the gas's bonds has parted, no halogen has taken the site of one of the surface's anions, and no two of those have bonded. A product that has reacted further can lie far lower, and so doesn't compare with plain ones."], "members": [{"member": "bare AlN(10-10)", "note": "Its own record lists a doubt. At its highest saddle the molecule is also losing an H, so that isn't the saddle of the named bond's plain splitting. Its path ends as CF₂ (near the surface, with no covalent bond to it) + F (on 1 Al) + H (on 1 N). It's to the lowest product found, which is at another bond or site than the path. The path's own is -1.30 eV in r²SCAN+rVV10. The lowest product found with no other bond of the gas parted is CHF₂ (on 1 N) + F (on 1 Al). At another site the product's fragments didn't hold, but parted further as DFT relaxed them, for a reaction energy of -4.46 eV in r²SCAN+rVV10.", "r²SCAN+rVV10": -3.31, "HSE06-D3(BJ)": -3.17, "rev-vdW-DF2": -3.08, "RPBE": -2.36}, {"member": "bare GaAs(110)", "note": "Its path ends as CHF₂ (on 1 As) + F (on 1 Ga). It's to the lowest product found, which is at another bond or site than the path. The path's own is -0.68 eV in r²SCAN+rVV10. The lowest product found with no other bond of the gas parted is another form of CHF₂ (on 1 As) + F (on 1 Ga).", "r²SCAN+rVV10": -0.86, "HSE06-D3(BJ)": -0.75, "rev-vdW-DF2": -0.76, "RPBE": -0.2}, {"member": "bare GaN(10-10)", "note": "Its own record lists a doubt. At its highest saddle the molecule is also losing an H, so that isn't the saddle of the named bond's plain splitting. Its path ends as CF₂ (near the surface, with no covalent bond to it) + F (on 1 Ga) + H (on 1 N). It's to the lowest product found, which is at another bond or site than the path. The path's own is -0.17 eV in r²SCAN+rVV10. The lowest product found with no other bond of the gas parted is CHF₂ (on 1 Ga and 1 N) + F (on 1 Ga).", "r²SCAN+rVV10": -3.04, "HSE06-D3(BJ)": -2.81, "rev-vdW-DF2": -2.73, "RPBE": -1.96}, {"member": "bare InAs(110)", "note": "Its path ends as CHF₂ (on 1 As) + F (on 1 In). It's to the lowest product found, which is at another bond or site than the path. The path's own is -0.47 eV in r²SCAN+rVV10. The lowest product found with no other bond of the gas parted is another form of CHF₂ (on 1 As) + F (on 1 In).", "r²SCAN+rVV10": -0.55, "HSE06-D3(BJ)": -0.44, "rev-vdW-DF2": -0.49, "RPBE": -0.04}, {"member": "bare In₀.₅Ga₀.₅As(110)", "note": "Its own record lists a doubt. Its path ends as CHF₂ (on 1 As) + F (on 1 Ga). It's to the lowest product found, which is at another bond or site than the path. The path's own is -0.72 eV in r²SCAN+rVV10. The lowest product found with no other bond of the gas parted is another form of CHF₂ (on 1 As) + F (on 1 Ga).", "r²SCAN+rVV10": -0.9, "HSE06-D3(BJ)": -0.79, "rev-vdW-DF2": -0.81, "RPBE": -0.29}, {"member": "bare MgO(100)", "note": "Its path ends as CHF₂ (on 1 Mg and 1 O) + F (on 1 Mg). It's to the lowest product found, which is at another bond or site than the path. The path's own is -0.27 eV in r²SCAN+rVV10. The lowest product found with no other bond of the gas parted is CHF₂ (on 2 Mg and 1 O) + F (on 1 Mg).", "r²SCAN+rVV10": -0.98, "HSE06-D3(BJ)": -0.85, "rev-vdW-DF2": -0.78, "RPBE": -0.17}, {"member": "bare Si₀.₅Ge₀.₅(100), with buckled dimers (p(2×2))", "note": "Its own record lists a doubt. Its path ends as CHF₂ (on 1 Ge) + F (on 1 Si). It's to the lowest product found, which is at another bond or site than the path. The path's own is -2.20 eV in r²SCAN+rVV10. The lowest product found with no other bond of the gas parted is another form of CHF₂ (on 1 Ge) + F (on 1 Si).", "r²SCAN+rVV10": -2.55, "HSE06-D3(BJ)": -2.39, "rev-vdW-DF2": -2.23, "RPBE": -1.83}, {"member": "bare amorphous Al₂O₃", "note": "Its own record lists a doubt. At its highest saddle the molecule is also losing an H, so that isn't the saddle of the named bond's plain splitting. Its path ends as CF₂ (near the surface, with no covalent bond to it) + F (on 1 Al) + H (on 1 O). It's to the lowest product found, which is at another bond or site than the path. The path's own is -0.32 eV in r²SCAN+rVV10. The lowest product also has O50–Al88, O56–Al72 and O56–Al88 formed, and O42–Al54 and Al54–O56 parted, which its energy includes. The lowest product found with no other bond of the gas parted is CHF₂ (on 1 O) + F (on 1 Al).", "r²SCAN+rVV10": -2.76, "HSE06-D3(BJ)": -2.6, "rev-vdW-DF2": -2.57, "RPBE": -2.0}, {"member": "bare bixbyite In₂O₃(111)", "note": "Its path ends as CHF₂ (on 1 O) + F (on 2 In). It's to the lowest product found, which is at another bond or site than the path. The path's own is -2.26 eV in r²SCAN+rVV10. The lowest product found with no other bond of the gas parted, no halogen in an anion's site and no new bond between anions is CHF₂ (on 1 In and 1 O) + F (on 2 In). DFT also met a lower product, in which F123 has taken O119's site, for a reaction energy of -2.79 eV in r²SCAN+rVV10.", "r²SCAN+rVV10": -2.36, "HSE06-D3(BJ)": -2.13, "rev-vdW-DF2": -1.99, "RPBE": -1.29}, {"member": "bare diamond(100), with symmetric dimers (2×1)", "note": "Its own record lists a doubt. At its highest saddle the molecule is also losing an H, so that isn't the saddle of the named bond's plain splitting. Its path ends as CF₂ (near the surface, with no covalent bond to it) + F (on 1 C) + H (on 1 C). It's to the lowest product found, which is at another bond or site than the path. The path's own is -0.70 eV in r²SCAN+rVV10. The lowest product found with no other bond of the gas parted is CHF₂ (on 1 C) + F (on 1 C).", "r²SCAN+rVV10": -3.17, "HSE06-D3(BJ)": -3.08, "rev-vdW-DF2": -2.96, "RPBE": -2.08}, {"member": "bare hexagonal La₂O₃(0001)", "note": "Its own record lists a doubt. Its path ends as CHF₂ (on 1 La and 1 O) + F (on 3 La), with the surface's La58–O85 formed. It's to the lowest product found, which is at another bond or site than the path. The path's own is -2.04 eV in r²SCAN+rVV10. The lowest product also has La58–O85 formed, which its energy includes. The lowest product found with no other bond of the gas parted is CHF₂ (on 2 La and 1 O) + F (on 3 La).", "r²SCAN+rVV10": -2.3, "HSE06-D3(BJ)": -2.24, "rev-vdW-DF2": -2.05, "RPBE": -1.35}, {"member": "bare rutile GeO₂(110)", "note": "Its own record lists a doubt. Its path ends as CHF₂ (on 1 O) + F (on 1 Ge). It's to the lowest product found, which is at another bond or site than the path. The path's own is -1.71 eV in r²SCAN+rVV10. The lowest product found with no other bond of the gas parted is another form of CHF₂ (on 1 O) + F (on 1 Ge).", "r²SCAN+rVV10": -1.75, "HSE06-D3(BJ)": -1.57, "rev-vdW-DF2": -1.42, "RPBE": -0.56}, {"member": "bare rutile SnO₂(110)", "note": "Its own record lists a doubt. At its highest saddle the molecule is also losing an H, so that isn't the saddle of the named bond's plain splitting. Its path ends as CF₂ (near the surface, with no covalent bond to it) + F (on 1 Sn) + H (on 1 O). It's to the lowest product found, which is at another bond or site than the path. The path's own is -0.09 eV in r²SCAN+rVV10. The lowest product found with no other bond of the gas parted is CHF₂ (on 1 O and 1 Sn) + F (on 1 Sn).", "r²SCAN+rVV10": -2.22, "HSE06-D3(BJ)": -1.98, "rev-vdW-DF2": -1.81, "RPBE": -0.94}, {"member": "bare wurtzite ZnO(10-10)", "note": "Its own record lists a doubt. Its path ends as CHF₂ (on 1 O and 1 Zn) + F (on 2 Zn), with the surface's Zn116–O123 formed, and Zn116–O124 parted. It's to the lowest product found, which is at another bond or site than the path. The path's own is -1.70 eV in r²SCAN+rVV10. The lowest product found with no other bond of the gas parted is another form of CHF₂ (on 1 O and 1 Zn) + F (on 2 Zn).", "r²SCAN+rVV10": -1.88, "HSE06-D3(BJ)": -1.67, "rev-vdW-DF2": -1.59, "RPBE": -0.98}, {"member": "bare α-Al₂O₃(1-102)", "note": "Its path ends as CHF₂ (on 1 Al and 1 O) + F (on 1 Al). It's to the lowest product found, which is at another bond or site than the path. The path's own is -1.90 eV in r²SCAN+rVV10. The lowest product found with no other bond of the gas parted is CHF₂ (on 2 Al and 1 O) + F (on 1 Al).", "r²SCAN+rVV10": -2.33, "HSE06-D3(BJ)": -2.05, "rev-vdW-DF2": -2.09, "RPBE": -1.24}, {"member": "bare β-Ga₂O₃(010)", "note": "Its own record lists a doubt. At its highest saddle the molecule is also losing an H, so that isn't the saddle of the named bond's plain splitting. Its path ends as CF₂ (near the surface, with no covalent bond to it) + F (on 2 Ga) + H (on 1 O). It's to the lowest product found, which is at another bond or site than the path. The path's own is -0.25 eV in r²SCAN+rVV10. The lowest product found with no other bond of the gas parted is CHF₂ (on 1 O) + F (on 2 Ga). DFT also met a lower product, in which another of the gas's bonds is stretched by over a fifth, for a reaction energy of -2.93 eV in r²SCAN+rVV10.", "r²SCAN+rVV10": -2.72, "HSE06-D3(BJ)": -2.46, "rev-vdW-DF2": -2.3, "RPBE": -1.48}, {"member": "bare β-Si₃N₄(0001)", "note": "Its own record lists a doubt. The value isn't for a plain product, since two of the gas's bonds have parted. Its path ends as CHF (on 1 N) + 2 F (each on 1 Si), with the surface's Si86–N97 parted, and Si86–N101 and Si89–N99 formed. It's to the lowest product found, which is at another bond or site than the path. The path's own is -5.60 eV in r²SCAN+rVV10. The lowest product found with the same fragments as the path's end is CHF (on 1 N) + 2 F (each on 1 Si). The lowest product found with just one bond parted gives -3.27 eV in r²SCAN+rVV10, but has a poor site or pose, and from a better one its fragments parted further as DFT relaxed them.", "r²SCAN+rVV10": -5.88, "HSE06-D3(BJ)": -5.64, "rev-vdW-DF2": -5.45, "RPBE": -4.57}, {"member": "bare β-Si₃N₄(10-10)", "note": "Its own record lists a doubt. Its path ends as CHF₂ (on 1 N) + F (on 1 Si), with the surface's N44–Si80 parted.", "r²SCAN+rVV10": -4.74, "HSE06-D3(BJ)": -4.6, "rev-vdW-DF2": -4.42, "RPBE": -3.67}], "agreement": {"margin": 0.03, "all methods but RPBE": {"on_each_member's_sign": {"agree": 18, "disagree": 0}, "on_each_pair's_order": {"agree": 148, "disagree": 3, "too_close_to_tell": 2}}, "all methods": {"on_each_member's_sign": {"agree": 18, "disagree": 0}, "on_each_pair's_order": {"agree": 145, "disagree": 7, "too_close_to_tell": 1}}, "HSE06-D3(BJ) against r²SCAN+rVV10": {"on_each_member's_sign": {"agree": 18, "disagree": 0}, "on_each_pair's_order": {"agree": 150, "disagree": 1, "too_close_to_tell": 2}, "mean_difference": 0.171, "mean_absolute_difference_as_percent_of_the_mean_size": 7.0, "mean_absolute_difference_in_changes_between_members_as_percent_of_their_mean_size": 5.2}, "rev-vdW-DF2 against r²SCAN+rVV10": {"on_each_member's_sign": {"agree": 18, "disagree": 0}, "on_each_pair's_order": {"agree": 148, "disagree": 1, "too_close_to_tell": 4}, "mean_difference": 0.265, "mean_absolute_difference_as_percent_of_the_mean_size": 10.8, "mean_absolute_difference_in_changes_between_members_as_percent_of_their_mean_size": 8.8}, "RPBE against r²SCAN+rVV10": {"on_each_member's_sign": {"agree": 18, "disagree": 0}, "on_each_pair's_order": {"agree": 145, "disagree": 5, "too_close_to_tell": 3}, "mean_difference": 0.961, "mean_absolute_difference_as_percent_of_the_mean_size": 39.0, "mean_absolute_difference_in_changes_between_members_as_percent_of_their_mean_size": 18.9}}}]}